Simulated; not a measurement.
{"step": "Ru(CH3CH(CH2)CH3)F4* → RuF4* + CH3CH(CH2)CH3*", "abbreviations": {"CH3CH(CH2)CH3": "isobutyl, C4H9"}, "face": "RuAl(100)", "about": "Part of a network of reactions for the thermal atomic layer deposition of RuAl on itself. The slab was cut from the crystal at rev-vdW-DF2's lattice (a = 2.993 Å), and is 8.8 Å thick, with its lowest 57% of atoms held and Al outermost. In rev-vdW-DF2 it had the lowest surface energy of 8 endings of 5 low-index faces that aren't polar, each in its smallest cell, at chemical potentials midway between those of the film's equilibria with its two neighbouring solids. In rev-vdW-DF2's tests of this slab with Cl, CO and an adatom, a finer k-mesh than the energies' moved an energy of adsorption by up to 0.02 eV (0.9%), a wider cell (where the site was the same) by 0.02 eV (0.9%), and more held layers by 0.02 eV (1.2%), where the percentages are of those energies' mean size.", "method": "Plane-wave PAW DFT in our DFT code. rev-vdW-DF2 made the structures and vibrations, from starts that learned potentials proposed, and r²SCAN+rVV10, optB88-vdW and RPBE are single points on those structures. optB88-vdW is close kin to rev-vdW-DF2, so their agreement shows little, and RPBE has no dispersion, so it binds large fragments too weakly. A star marks what is adsorbed. Each fragment is alone in its cell on a clean face, where a film that grows is crowded and rough. Energies are electronic, with no zero-point energy unless they say so. The slab is Al48Ru36, with its lowest 48 atoms held, in a cell of 1.07 nm² by 32.5 Å, with a dipole correction. Its k-mesh is 2×2 shifted for structures and 3×3 for energies, which are extrapolated from a Gaussian smearing of 0.2 eV. Each energy had a search for lower electronic states. rev-vdW-DF2's also tested for a magnet, and the other methods have spin only where it found one. Wavenumbers are with the slab held still, so by the reduced mass the stretch of a bond to one of its atoms is too low, by up to about half where that atom is much the lighter. Reactants and products are each at their lowest found, and apart, from runs that aren't among those timed here. Atoms count as bonded within 1.22 times the sum of their covalent radii plus 0.1 Å, and hollows of different stacking aren't told apart.", "search": "The learned potential PET-MAD began 18 scans and 40 guesses with the bonds half made, and refined the lowest, which it also tried at 24 other places. Another learned potential climbed from 32 copies of the lowest tops. DFT tried 2 of the lowest paths, and a lower one may exist. Moves between sites and conformers are taken to be faster than the step. One calculator jumped between all these structures, which is the likely cause of any warning on its trajectory's energy.", "known_errors": ["Against 15 barriers of small molecules on Ru, Rh, Ir and NiAl, derived from measurements (three are those of functionals that match molecular beams, one of them RPBE), the mean absolute error was 0.41 eV (46% of the mean size) in rev-vdW-DF2, 0.50 (55%) in r²SCAN+rVV10, 0.35 (39%) in optB88-vdW and 0.16 (18%) in RPBE. On average rev-vdW-DF2 put the 7 from the gas 0.56 eV (77%) too low, the 5 splittings on the surface 0.29 eV (31%) too low and the 3 recombinations 0.28 eV (22%) too high. In rev-vdW-DF2, 29 differences between them of over 0.2 eV (0.87 on average) were 58% off, and 86% had the right sign. So rev-vdW-DF2 missed our pass mark (0.2 eV and 25%, with differences under 50% off and 85% right in sign). RPBE met it. Trends between faces are barely tested. No measured case had a halogen, a precursor or a large ligand, or was on Mo or a silicide.", "In all 26 whole reactions that were checked against tabulated enthalpies (of metal halides, carbonyls and RuO₄), all four methods put the way from the gaseous precursor to the film too far uphill, by a mean 1.6 to 1.9 eV a molecule (47% to 57% of the mean size). Their spread doesn't show this error, and how it's shared among the steps is unknown.", "A random 162 steps were searched again on PET-MAD alone, about three times as hard and from another seed. In rev-vdW-DF2 its top was over 0.1 eV lower (about 14% of a typical barrier) in 24, and that much higher in 11. Only 10 of the lower ones were converged saddles that lead to the products, and those were at most 0.5 eV lower.", "As a test of the program alone, VASP made r²SCAN+rVV10 single points on the same structures for 1099 steps of smaller fragments without spin. Its barriers differed from our DFT code's by a mean 0.004 eV (0.6% of their mean size), and by at most 0.03."], "outcome": "On the lowest proposed path DFT couldn't converge this step's saddle, so the barrier is only an estimate, which may be too high or too low. The top is no stationary point: DFT relaxed it with its reacting coordinates held where PET-MAD's path was highest, and with springs on any other bond within the adsorbate that was about to part. Its distances from the slab were held too, as a first relaxation slid away from that point or was otherwise unsound. ", "reaction_energy_eV": {"rev-vdW-DF2": -0.3, "r²SCAN+rVV10": -0.2, "optB88-vdW": -0.32, "RPBE": -0.18, "range": "0.14 eV, 56% of their mean size (0.12 eV without RPBE)", "signs": "agree"}, "in_rev-vdW-DF2": {"apart": {"Ru(CH3CH(CH2)CH3)F4*": "Ru to 4 Al; F to 1 Al (×4)", "RuF4*": "Ru to 4 Al and 1 Ru; F to 1 Al (×4)", "CH3CH(CH2)CH3*": "C to 1 Al"}, "at_the_top": {"bonds_to_the_slab_Å": {"Ru1–Al(s)": [2.69, 2.7, 2.75, 2.75], "Ru1–Ru(s)": [3.04], "F15–Al(s)": [1.78], "F16–Al(s)": [1.78], "F17–Al(s)": [1.77], "F18–Al(s)": [1.78]}, "own_bonds_Å": {"C2–C5": 1.49, "C5–C7": 1.54, "C5–C11": 1.54, "Ru1–F15": 2.11, "Ru1–F16": 2.11, "Ru1–F17": 2.11, "Ru1–F18": 2.11}, "bader_charge_e": -2.85, "bader_charges_e": {"Ru1": 0.44, "C2": -0.1, "C5": 0.09, "C7": 0.04, "C11": 0.03, "F15": -0.83, "F16": -0.83, "F17": -0.83, "F18": -0.83}, "work_function_eV": {"clean": 3.36, "with_it": 3.99}, "d_band_centre_of_the_bonded_atoms_when_clean_eV": -1.24, "moment_of_the_cell_μB": 1.0, "largest_move_of_a_slab_atom_Å": 0.16, "wavenumbers_cm-1": "23 41 52 66 69 70 79 113 132 139 167 175 191 198 206 247 348 363 370 376 379 383 419 453 454 465 473 553 794 869 890 921 942 1060 1137 1154 1274 1300 1311 1358 1369 1406 1417 1446 1452 2798 2915 2938 2959 2999 3014 3015 3043 3154"}}, "run_times": ["a search for a fragment's poses with the learned potential PET-MAD (102 atoms): 1,157 s on 16 vCPUs (Intel Xeon).", "a search for a step's saddles with the learned potential PET-MAD (102 atoms): 1,548 s on 16 vCPUs (AMD EPYC).", "rev-vdW-DF2 search for a saddle and its ends in our DFT code, with the learned potential PET-MAD choosing the steps, 2 runs (102 atoms): 4,435 to 5,433 s each on 16 vCPUs (AMD EPYC).", "rev-vdW-DF2 relaxation of a slab in our DFT code (84 atoms): 28 s on 16 vCPUs (AMD EPYC).", "rev-vdW-DF2 single point on a slab in our DFT code, with a search for lower electronic states, 2 runs (84 atoms): 68 to 480 s each on 16 vCPUs (Intel Xeon).", "r²SCAN+rVV10 single point on a slab in our DFT code, with a search for lower electronic states (84 atoms): 187 s on 16 vCPUs (Intel Xeon).", "optB88-vdW single point on a slab in our DFT code, with a search for lower electronic states (84 atoms): 67 s on 16 vCPUs (Intel Xeon).", "RPBE single point on a slab in our DFT code, with a search for lower electronic states (84 atoms): 109 s on 16 vCPUs (Intel Xeon).", "searches for saddles and their ends with a learned potential, and not DFT (102 atoms): 93 s on one shared H100.", "rev-vdW-DF2 relaxation of a held top in our DFT code, with the learned potential PET-MAD choosing the steps (102 atoms): 206 s on 16 vCPUs (AMD EPYC).", "rev-vdW-DF2 single point on a slab in our DFT code, with a search for lower electronic states (102 atoms): 466 s on 32 vCPUs (Intel Xeon).", "r²SCAN+rVV10 single point on a slab in our DFT code, with a search for lower electronic states (102 atoms): 454 s on 32 vCPUs (Intel Xeon).", "optB88-vdW single point on a slab in our DFT code, with a search for lower electronic states (102 atoms): 305 s on 32 vCPUs (Intel Xeon).", "RPBE single point on a slab in our DFT code, with a search for lower electronic states (102 atoms): 259 s on 32 vCPUs (Intel Xeon).", "rev-vdW-DF2 force constants of an adsorbate by finite differences in our DFT code, 3 runs (102 atoms): 1,039 to 1,807 s each on 16 vCPUs (AMD EPYC, Intel Xeon)."]}